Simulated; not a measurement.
{"formula": "Y2Zr3Zn2", "space_group": "R3m", "property": "surface energy and work function", "of": {"face": "(0 0 0 1)", "terminations": ["half a plane of Zn, with Y at 1.23 Å beneath it as cut", "half a plane of Zn, with Y at 0.99 Å beneath it as cut"]}, "method": {"name": "r²SCAN on a slab", "program": "dft", "known_error": "In our r²SCAN tests, work functions were 0.2 eV too low on average and up to 0.7 (37 faces of 16 crystals), and five elements' mean surface energies within 21% of measurement; compounds' are untested."}, "notes": ["The surface stress is rough: in our test on one face of a metal, it went from 0.8 to 1.9 N/m with the mesh and the thickness.", "The cut leaves half of one plane on each side, and a face that ends in a whole plane can have very different values.", "The cut breaks 18.6 Y–Zn (2.97 to 3.13 Å), 14.0 Y–Y (3.63 Å) and 4.7 Zr–Zn (2.94 to 2.99 Å) bonds per nm², for the two new faces together.", "The slab's two sides differ, so its energy and stress are their means, and any pair of numbers is in the order of the terminations.", "The slab is bare and stoichiometric. A learned potential (PET-OMat) chose its cut and starting positions, from which r²SCAN relaxed it, with its middle held. A reconstruction may have been missed, and no other thickness was tried."], "structure": {"cell": {"a": 4.982, "c": 22.344}, "sites": [["Y", "3a", 0, 0, 0], ["Y", "3a", 0, 0, 0.4324], ["Zr", "3a", 0, 0, 0.1753], ["Zr", "3a", 0, 0, 0.5791], ["Zr", "3a", 0, 0, 0.8448], ["Zn", "3a", 0, 0, 0.2993], ["Zn", "3a", 0, 0, 0.7108]], "relaxed_in": "r²SCAN", "starting_structure": "a calculated one from the Open Quantum Materials Database", "slab": {"atoms": 28, "thickness_A": 14.9, "surface_cell": {"a": 4.98, "b": 8.63, "gamma": 90.0}}}, "values": {"mean_surface_energy_J_per_m2": 1.32, "work_function_eV": [3.03, 3.25], "mean_tensile_surface_stress_averaged_over_directions_N_per_m": 0.9, "outer_atoms_move_out_from_slab_middle_A": [{"Zn": -0.41}, {"Zn": -0.34}]}, "ground_state": {"method": "r²SCAN", "program": "dft", "energy_above_hull_meV_per_atom": 50, "magnetic_order": "none"}, "notes_on_the_results": {"notes": ["Another cut of this face gives 1.28 J/m², as the mean of its two sides."]}, "run_times": {"this_property": ["The learned potential PET-OMat, first guess at the structure, which DFT may not use (7 atoms): 8 s on 4 vCPUs (Intel Xeon).", "The learned potential PET-OMat, screening and relaxations of candidate slabs, 3 runs (at most 112 atoms): from 46 s (1 face) to 3.6 min (14 faces) on 16 vCPUs (AMD EPYC), summing to 5.3 min.", "r²SCAN relaxation in a fixed cell, 6 runs (cell with vacuum): from 18 s (14 atoms, 64 k-points, 4 steps) to 5.2 min (56 atoms, 20 k-points, 7 steps) on 16 vCPUs (Intel Xeon), summing to 15 min.", "r²SCAN single point, 3 runs: from 51 s (14 atoms, 121 k-points, cell with vacuum) to 3.4 min (7 atoms, 1,309 k-points) on 4 vCPUs (Intel Xeon), summing to 5.8 min.", "r²SCAN single point, 8 runs: from 38 s (28 atoms, 77 k-points, cell with vacuum) to 6.9 min (56 atoms, 42 k-points, cell with vacuum) on 16 vCPUs, summing to 20 min.", "Together these used 11 vCPU-hours.", "These runs were for 6 cuts of its faces together."]}}